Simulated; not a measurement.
{"formula": "CeAc2PaN4", "space_group": "P2/m", "property": "band gap", "method": {"name": "HSE06, without phonons or spin–orbit coupling", "program": "dft", "known_error": "In our tests HSE06 left no gap in two magnets that are measured to have one of about 1 eV or more."}, "notes": ["The calculation keeps the crystal's symmetry, so it could miss a gap that needs orbitals or charges to order, or atoms to pair.", "The remaining notes are on the crystal's structure and ground state.", "Few compounds of Pa have been made, so a missing competing phase is likelier than usual.", "r²SCAN leaves the 4f electron of trivalent Ce at the Fermi level, which can make an insulator a metal. A partly filled 4f shell has several states in r²SCAN, and a calculation can end in one that is up to 0.1 eV per atom above the lowest.", "DFT can miss strong correlation in the 5f bands of protactinium, so the real states at the Fermi level may be quite different.", "r²SCAN can give a metal moments that are too large, or that the real one lacks, and can choose the wrong order."], "caution": "Some of these results are doubtful; see the notes after them.", "structure": {"cell": {"a": 6.346, "b": 3.667, "c": 6.507, "beta": 108.79}, "sites": [["Ce", "1a", 0, 0, 0], ["Ac", "1f", 0, 0.5, 0.5], ["Ac", "1g", 0.5, 0, 0.5], ["Pa", "1e", 0.5, 0.5, 0], ["N", "2m", 0.2838, 0, 0.803], ["N", "2n", 0.2553, 0.5, 0.2017]], "relaxed_in": "r²SCAN", "starting_structure": "a calculated one from the Alexandria database"}, "values": {"band_gap_eV": 0.0, "sizes_of_the_largest_moments_within_atomic_spheres_μB": {"Ce": 0.86}}, "ground_state": {"method": "r²SCAN", "program": "dft", "energy_above_hull_meV_per_atom": 5, "band_gap_eV": 0.0, "band_gap_with_spin_orbit_eV": 0.0, "magnetic_order": "antiferromagnetic"}, "notes_on_the_results": {"notes": ["The moments change markedly in HSE06: one on Ce is 0.86 μB and has turned over, against 0.53 μB in r²SCAN.", "HSE06's run for the gap ends with other moments than the ground state's: the net moment per formula unit goes from 0.00 to 1.17 μB."]}, "run_times": {"this_property": ["HSE06 single point with band energies, 2 runs (16 atoms, 30 k-points, bands at 15 k-points, spin-polarised): 35 to 38 min each on 32 vCPUs (Intel Xeon).", "PBEsol+U single point, 3 runs (16 atoms, 8 k-points, spin-polarised): 28 s to 2.0 min each on 4 vCPUs (Intel Xeon), summing to 4.2 min.", "PBEsol+U search for the lowest filling of the orbitals (16 atoms, 8 k-points, spin-polarised, light settings): 73 s on 4 vCPUs (Intel Xeon).", "Together these used 39 vCPU-hours."]}}